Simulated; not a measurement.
{"formula": "Ca5(BO3)3F", "space_group": "Cm", "property": "Raman spectrum", "method": {"name": "harmonic modes at Γ, from force constants, Born charges and Raman tensors by perturbation theory in r²SCAN, with Placzek's formula for a powder's areas at 532 nm and 300 K, off resonance", "program": "The DFT code, with our own scripts for the modes, their symmetries and their areas", "known_error": "In our tests on 40 insulators, half of 110 measured Raman lines were met within 1.4%, and nine in ten within 7%; the line of largest area was the one that is measured strongest in 8 of 10 crystals (whose spectra we took from memory), and no efficiency was set against a measured one."}, "notes": ["Strongest means of largest area. Widths aren't calculated, and a narrow line may stand taller.", "Only a few kinds of bond are examined in naming a mode's motion, so it may also stretch others.", "Stability away from Γ wasn't calculated.", "The remaining notes are on the crystal's structure and ground state.", "The gap in r²SCAN is typically 20 to 30% too narrow, by our tests."], "values": {"lines_allowed_by_symmetry": 51, "strongest_line_cm-1": 943, "strongest_line_percent_of_area": 13, "strongest_line_efficiency_1e-9_per_cm_per_sr": 9.0, "total_efficiency_1e-9_per_cm_per_sr": 67, "lines": [{"frequency_cm-1": 36, "symmetry": "A″", "area_percent_of_strongest": null, "kinetic_energy_and_motion": "O 57%, Ca 41%; turns BO₃ groups"}, {"frequency_cm-1": 97, "symmetry": "A″", "area_percent_of_strongest": 7, "kinetic_energy_and_motion": "Ca 54%, O 44%"}, {"frequency_cm-1": 103, "symmetry": "A′", "area_percent_of_strongest": 34, "kinetic_energy_and_motion": "Ca 53%, O 42%"}, {"frequency_cm-1": 117, "symmetry": "A″", "area_percent_of_strongest": 12, "kinetic_energy_and_motion": "O 57%, Ca 41%"}, {"frequency_cm-1": 130, "symmetry": "A′", "area_percent_of_strongest": 7, "kinetic_energy_and_motion": "Ca 62%, O 25%"}, {"frequency_cm-1": 137, "symmetry": "A′", "area_percent_of_strongest": 9, "kinetic_energy_and_motion": "Ca 51%, O 35%"}, {"frequency_cm-1": 138, "symmetry": "A″", "area_percent_of_strongest": 10, "kinetic_energy_and_motion": "Ca 74%, O 25%"}, {"frequency_cm-1": 176, "symmetry": "A′", "area_percent_of_strongest": 22, "kinetic_energy_and_motion": "Ca 68%, O 25%"}, {"frequency_cm-1": 188, "symmetry": "A′", "area_percent_of_strongest": 21, "kinetic_energy_and_motion": "O 52%, Ca 39%"}, {"frequency_cm-1": 198, "symmetry": "A″", "area_percent_of_strongest": 3, "kinetic_energy_and_motion": "O 71%, Ca 20%"}, {"frequency_cm-1": 205, "symmetry": "A′", "area_percent_of_strongest": 7, "kinetic_energy_and_motion": "F 73%, Ca 18%"}, {"frequency_cm-1": 207, "symmetry": "A″", "area_percent_of_strongest": 5, "kinetic_energy_and_motion": "Ca 61%, O 32%"}, {"frequency_cm-1": 208, "symmetry": "A″", "area_percent_of_strongest": 14, "kinetic_energy_and_motion": "Ca 56%, F 23%, O 18%"}, {"frequency_cm-1": 234, "symmetry": "A″", "area_percent_of_strongest": 11, "kinetic_energy_and_motion": "O 55%, Ca 30%; shifts BO₃ groups"}, {"frequency_cm-1": 237, "symmetry": "A′", "area_percent_of_strongest": 50, "kinetic_energy_and_motion": "O 61%, Ca 26%"}, {"frequency_cm-1": 246, "symmetry": "A′", "area_percent_of_strongest": 14, "kinetic_energy_and_motion": "Ca 54%, O 35%"}, {"frequency_cm-1": 248, "symmetry": "A″", "area_percent_of_strongest": 9, "kinetic_energy_and_motion": "O 52%, Ca 40%"}, {"frequency_cm-1": 255, "symmetry": "A′", "area_percent_of_strongest": 59, "kinetic_energy_and_motion": "O 64%, Ca 21%"}, {"frequency_cm-1": 265, "symmetry": "A″", "area_percent_of_strongest": 18, "kinetic_energy_and_motion": "O 38%, F 38%, Ca 20%"}, {"frequency_cm-1": 278, "symmetry": "A′", "area_percent_of_strongest": 9, "kinetic_energy_and_motion": "Ca 41%, O 34%, F 16%"}, {"frequency_cm-1": 278, "symmetry": "A″", "area_percent_of_strongest": 21, "kinetic_energy_and_motion": "O 78%, Ca 17%; turns BO₃ groups"}, {"frequency_cm-1": 285, "symmetry": "A′", "area_percent_of_strongest": 11, "kinetic_energy_and_motion": "Ca 41%, F 32%, O 26%"}, {"frequency_cm-1": 287, "symmetry": "A′", "area_percent_of_strongest": 16, "kinetic_energy_and_motion": "O 65%, Ca 21%; shifts BO₃ groups"}, {"frequency_cm-1": 295, "symmetry": "A″", "area_percent_of_strongest": 14, "kinetic_energy_and_motion": "O 46%, Ca 42%"}, {"frequency_cm-1": 298, "symmetry": "A′", "area_percent_of_strongest": 12, "kinetic_energy_and_motion": "Ca 47%, O 45%"}, {"frequency_cm-1": 301, "symmetry": "A″", "area_percent_of_strongest": 11, "kinetic_energy_and_motion": "O 63%, Ca 28%"}, {"frequency_cm-1": 309, "symmetry": "A″", "area_percent_of_strongest": 3, "kinetic_energy_and_motion": "O 72%, Ca 25%; turns BO₃ groups"}, {"frequency_cm-1": 314, "symmetry": "A′", "area_percent_of_strongest": 31, "kinetic_energy_and_motion": "O 48%, Ca 45%"}, {"frequency_cm-1": 314, "symmetry": "A″", "area_percent_of_strongest": 15, "kinetic_energy_and_motion": "Ca 50%, O 42%"}, {"frequency_cm-1": 327, "symmetry": "A′", "area_percent_of_strongest": 18, "kinetic_energy_and_motion": "O 54%, Ca 39%"}, {"frequency_cm-1": 327, "symmetry": "A′", "area_percent_of_strongest": 50, "kinetic_energy_and_motion": "O 55%, Ca 36%"}, {"frequency_cm-1": 339, "symmetry": "A′", "area_percent_of_strongest": 12, "kinetic_energy_and_motion": "O 66%, Ca 28%"}, {"frequency_cm-1": 349, "symmetry": "A″", "area_percent_of_strongest": 2, "kinetic_energy_and_motion": "Ca 45%, O 44%"}, {"frequency_cm-1": 589, "symmetry": "A″", "area_percent_of_strongest": 4, "kinetic_energy_and_motion": "O 89%; bends BO₃ groups"}, {"frequency_cm-1": 598, "symmetry": "A′", "area_percent_of_strongest": 14, "kinetic_energy_and_motion": "O 90%; bends BO₃ groups"}, {"frequency_cm-1": 600, "symmetry": "A″", "area_percent_of_strongest": 8, "kinetic_energy_and_motion": "O 89%; bends BO₃ groups"}, {"frequency_cm-1": 604, "symmetry": "A′", "area_percent_of_strongest": 3, "kinetic_energy_and_motion": "O 89%; bends BO₃ groups"}, {"frequency_cm-1": 617, "symmetry": "A″", "area_percent_of_strongest": 4, "kinetic_energy_and_motion": "O 92%; bends BO₃ groups"}, {"frequency_cm-1": 624, "symmetry": "A′", "area_percent_of_strongest": 5, "kinetic_energy_and_motion": "O 89%; bends BO₃ groups"}, {"frequency_cm-1": 737, "symmetry": "A′", "area_percent_of_strongest": "<1", "kinetic_energy_and_motion": "B 79%, O 21%; bends BO₃ groups"}, {"frequency_cm-1": 747, "symmetry": "A″", "area_percent_of_strongest": 1, "kinetic_energy_and_motion": "B 80%, O 20%; bends BO₃ groups"}, {"frequency_cm-1": 748, "symmetry": "A′", "area_percent_of_strongest": "<1", "kinetic_energy_and_motion": "B 80%, O 20%; bends BO₃ groups"}, {"frequency_cm-1": 941, "symmetry": "A″", "area_percent_of_strongest": 1, "kinetic_energy_and_motion": "O 99%; stretches B–O symmetrically"}, {"frequency_cm-1": 943, "symmetry": "A′", "area_percent_of_strongest": 100, "kinetic_energy_and_motion": "O 99%; stretches B–O symmetrically"}, {"frequency_cm-1": 949, "symmetry": "A′", "area_percent_of_strongest": 57, "kinetic_energy_and_motion": "O 99%; stretches B–O symmetrically"}, {"frequency_cm-1": 1231, "symmetry": "A′", "area_percent_of_strongest": 3, "kinetic_energy_and_motion": "B 73%, O 27%; stretches B–O antisymmetrically"}, {"frequency_cm-1": 1238, "symmetry": "A″", "area_percent_of_strongest": "<1", "kinetic_energy_and_motion": "B 75%, O 25%; stretches B–O antisymmetrically"}, {"frequency_cm-1": 1257, "symmetry": "A′", "area_percent_of_strongest": 1, "kinetic_energy_and_motion": "B 75%, O 25%; stretches B–O antisymmetrically"}, {"frequency_cm-1": 1308, "symmetry": "A″", "area_percent_of_strongest": "<1", "kinetic_energy_and_motion": "B 74%, O 25%; stretches B–O antisymmetrically"}, {"frequency_cm-1": 1340, "symmetry": "A′", "area_percent_of_strongest": 5, "kinetic_energy_and_motion": "B 72%, O 28%; stretches B–O antisymmetrically"}, {"frequency_cm-1": 1341, "symmetry": "A″", "area_percent_of_strongest": 1, "kinetic_energy_and_motion": "B 70%, O 29%; stretches B–O antisymmetrically"}], "optical_modes_by_where_symmetry_allows_them": {"Raman and infrared": "27A′ + 24A″"}, "mean_electronic_permittivity": 2.79}, "structure": {"cell": {"a": 8.122, "b": 16.041, "c": 3.534, "beta": 100.77}, "sites": [["Ca", "2a", 0, 0, 0], ["Ca", "4b", 0.112, 0.3824, 0.2933], ["Ca", "4b", 0.235, 0.1783, 0.6357], ["B", "2a", 0.3542, 0, 0.6758], ["B", "4b", 0.4194, 0.304, 0.0495], ["O", "2a", 0.1822, 0, 0.5869], ["O", "4b", 0.0569, 0.1453, 0.06], ["O", "4b", 0.2639, 0.3272, 0.8476], ["O", "4b", 0.4321, 0.2282, 0.2368], ["O", "4b", 0.4413, 0.0742, 0.7212], ["F", "2a", 0.7952, 0, 0.3928]], "relaxed_in": "r²SCAN", "starting_structure": "a measured one from the Crystallography Open Database"}, "ground_state": {"method": "r²SCAN", "program": "dft", "energy_above_hull_meV_per_atom": 4, "magnetic_order": "none"}, "notes_on_the_results": {"notes": ["Its lines under 50 cm⁻¹ aren't counted among the strongest, in the shares or in the efficiencies. They lie close to the laser's own line, and their areas go nearly as the inverse square of an unsure frequency. As calculated, and in percent of the strongest line above 50 cm⁻¹, the area is 56 at 36 cm⁻¹.", "In the vibration at 943 cm⁻¹, with the largest move of an atom taken as 0.1 Å, the first-order changes of length include −0.01 to +0.10 Å for B–O (1.37 to 1.38 Å long) and −0.09 to +0.01 Å for Ca–O (2.26 to 2.54 Å long, and changing most at 2.29).", "Polar modes are given at their transverse frequencies, with only the Raman area that is scattered within about 15 cm⁻¹ of those. Their longitudinal and oblique waves scatter at other frequencies, up to 1373 cm⁻¹, and are left out of the lines, the total and the shares."]}, "run_times": {"this_property": ["r²SCAN DFPT Γ-point phonons, permittivity and Born charges with their ground state (18 atoms, 48 k-points, further k-points of its own for the field's response): 5 s on one H100 GPU.", "r²SCAN DFPT Raman tensors and χ⁽²⁾ with their ground state (18 atoms, 20 k-points, 63-point k-mesh for the density and further k-points of its own for the field's response): 78 s on 16 vCPUs (AMD EPYC).", "Together these used 21 vCPU-minutes and 5 s of an H100."]}}